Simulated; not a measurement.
{"formula": "Ta2VRu3", "space_group": "Pmma", "property": "plasma frequency and Fermi velocity", "method": {"name": "r²SCAN", "program": "The DFT code and BoltzTraP2 26.3.1", "known_error": "In our tests on 28 metals, its plasma frequencies missed the measured ones by 13% in the median and were mostly too high, most of all in the magnets Fe and FeSn, at 1.7 and 2.6 times the measured."}, "notes": ["BoltzTraP2 interpolated the bands from 519 irreducible k-points. The sums over the Fermi surface are at 300 K, without spin–orbit coupling. The plasma frequency is Drude's, unscreened. All electrons are taken to have one mean free path λ, which isn't calculated. Correlations that make electrons heavier are left out.", "These are the figures of the magnetic order that is given, and can change much with that order."], "caution": "The crystal's structure or ground state is in some doubt; see the notes after the results.", "values": {"plasma_frequency_eV": 4.23, "rms_fermi_velocity_1e5_m_per_s": 4.2, "resistivity_times_mean_free_path_1e-16_ohm_m2": 12.1, "lowest_plasma_frequency_eV": 2.41, "highest_plasma_frequency_eV": 5.13, "resistivity_times_mean_free_path_along_best_axis_1e-16_ohm_m2": 8.55, "resistivity_times_mean_free_path_along_worst_axis_1e-16_ohm_m2": 36.1, "spin_polarisation_of_current_percent": 1}, "structure": {"cell": {"a": 13.422, "b": 2.988, "c": 4.48}, "sites": [["Ta", "4i", 0.0798, 0, 0.2024], ["V", "2e", 0.25, 0, 0.694], ["Ru", "2f", 0.25, 0.5, 0.1817], ["Ru", "4j", 0.0977, 0.5, 0.6886]], "relaxed_in": "r²SCAN", "starting_structure": "a calculated one from the Open Quantum Materials Database"}, "ground_state": {"method": "r²SCAN", "program": "dft", "energy_above_hull_meV_per_atom": 63, "magnetic_order": "ferromagnetic", "kind_of_order_is_decided_in_this_method": false}, "notes_on_the_results": {"notes": ["The plasma frequency is 5.13 eV along b, 4.63 along c and 2.41 along a, with a root mean square of 4.23.", "The resistivity times λ is 8.55 × 10⁻¹⁶ Ω m² along b, 9.77 along c and 36.1 along a, with a harmonic mean of 12.1.", "The mean plasma frequency is 3.01 eV for the majority spin and 2.97 eV for the minority spin, which add in squares. In these sums the two spins have 0.31 and 0.27 states per eV and atom, with root-mean-square velocities of 4.10 and 4.31 × 10⁵ m/s. With one relaxation time, the current's spin polarisation is 1%, in favour of the majority spin.", "The remaining notes are on the crystal's structure and ground state.", "The magnetic order is undecided, since the lowest states are too close to rank with confidence. DFT often gives a metal weak moments that the real one lacks, so this one's may not be real."]}, "run_times": {"this_property": ["r²SCAN single point with band energies, 6 runs (12 atoms, 486 k-points, spin-polarised): from 26 s (bands at 90 k-points) to 74 s (bands at 320 k-points) on 16 vCPUs (AMD EPYC), summing to 5.2 min.", "BoltzTraP2, band interpolation and Boltzmann transport, 3 runs (12 atoms): from 6 s (33 bands, 90 irreducible k-points) to 13 s (34 bands, 519 irreducible k-points) on 4 vCPUs (AMD EPYC), summing to 27 s.", "Together these used 84 vCPU-minutes."]}}